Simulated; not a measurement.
{"material": "amorphous SiO₂/largely crystalline HfO₂ with an oxide layer of 50% Ba and 50% Tl, at 10.9×10¹⁴ cations/cm²", "family": "thinner and thicker dipole layers between amorphous silica and largely crystalline hafnia", "design": {"dopant": "Tl", "codopant": "Ba", "share": 50, "cations": 12}, "added_cations_1e14_per_cm2": {"Ba": 5.44, "Tl": 5.44}, "method": "Learned potentials made this structure. NEP89 quenched the two films, and PET-MAD relaxed them, and then, with every mass set to 25 u, melted the middle of the stack at 5000 K, held it at 3200 K for 4.5 ps, cooled it to 1400 K in 9 ps and then to 100 K, and relaxed it. r²SCAN at 500 eV (PAW, Γ point, dipole correction) then relaxed it for up to 12 steps, towards 0.12 eV/Å. Atoms tagged 0 stayed where the potentials put them, and those tagged 2 moved as one body. The undoped stacks' and crystalline oxides' values were calculated beforehand in the DFT code, with the same PAW files. A threshold shift is the vacuum step of a blank, which is the same stack with a layer of HfO₂, less this stack's. The blank's layer has as many cations as this one. What HSE06 adds to the blank is taken from a blank with eight. No cell was tested for whether bonds still join the silica to the hafnia.", "check_against_measurements": "At this dose the method failed its check. With La, Al and Y, mean shifts from the blank were 0.37 V off, where predicting no shift gives 0.29, though the three came out in the measured order. From the stack with no layer, which wasn't the check's zero, they were 0.20 V off. The measured values were interpolated or scaled from other doses, and the other elements and quantities are unchecked at this one. No measured shift was compared for Ba. No measured shift was compared for Tl.", "limits": "There is no silicon channel, gate metal or fixed charge, and the layer was put at the interface by hand. The potentials have no explicit long-range electrostatics. PET-MAD's energies favour large dipoles more than r²SCAN's do, so it probably exaggerates differences between layers. The slab's free faces can set its gap. The melt's height is fixed by an assumed volume for each oxide, which the added thickness mostly repeats.", "note": "This is one small glass. Its step scatters from glass to glass by 0.6 to 1.2 V, depending on the layer, so only the mean of many is a prediction. A state's shares are as the DFT code divides it among the atoms, and another division would give other shares.", "zero_of_the_shifts": "The blank only adds HfO₂ to HfO₂, which should shift nothing, yet its vacuum step lies 0.41 ± 0.05 V from that of the stack with no layer, for an unknown cause. So the zero of these shifts is unsure by about that much, and those from the blank were mostly more negative than the measured ones.", "threshold_shift_of_all_cells_V": {"mean": -1.543, "standard_error": 0.081, "cells": 124, "mean_from_the_stack_with_no_layer": -1.138}, "r2SCAN": {"vacuum_step_hafnia_less_silica_eV": 1.614, "slab_gap_eV": 2.869, "highest_filled_state_shares": {"Si": 0.0, "O": 0.59, "Hf": 0.03, "Tl": 0.37, "Ba": 0.01}, "lowest_empty_state_shares": {"Si": 0.25, "O": 0.62, "Hf": 0.0, "Tl": 0.1, "Ba": 0.02}, "threshold_shift_V": -2.353, "largest_force_left_eV_per_angstrom": 0.099, "dopants": {"Ba": {"effective_coordination_number": 5.91, "oxygen_bond_angstrom": 2.705, "share_of_its_oxygens_on_Si": 0.59, "share_of_its_oxygens_on_Hf": 0.44}, "Tl": {"effective_coordination_number": 3.38, "oxygen_bond_angstrom": 2.584, "share_of_its_oxygens_on_Si": 0.59, "share_of_its_oxygens_on_Hf": 0.59}}, "Si_O_Si_bridges": 40, "oxygens_on_one_Si": 15, "O_O_bonds": 0}, "structure_from_the_learned_potentials": {"cell_angstrom": [10.5, 10.5, 32.0], "elements": "Si O O Si Si Si Si O O Si Si O Si O O O O O O Si O O Si O O O O Si O Si O Si O O O O O O Si O O O Si O Si O Si Si O Si O Si Si O O Si O O O O O O O Si O Si O O O O O O O O O O Hf O O O O O O Hf Hf O Hf Hf Hf Hf O Hf O O Hf Hf Hf O O O O O O Hf Hf O O O O O O O Hf O O Hf O O O O O Hf O Hf O O O O O O O Hf O Hf O Hf Hf O O O Hf O Hf Hf O Tl Ba O Tl O O Tl Tl Tl O Ba O Ba O Ba O Ba Ba Tl O", "tags": "111001111100101010001101100110101000101010111000011100101001101101110101111211211211111112111211211121221121112122111221211122121221121121112211111111111111111111111", "positions_angstrom": [[1.337, 3.456, 14.873], [4.546, 5.071, 10.448], [1.772, 9.085, 10.81], [3.596, 3.694, 6.753], [5.059, 10.08, 8.573], [1.035, 6.504, 15.439], [3.733, 6.463, 14.246], [2.14, 2.908, 16.13], [8.038, 3.461, 15.944], [4.601, 9.289, 14.043], [6.963, 6.134, 8.34], [6.933, 4.547, 8.631], [0.138, 9.332, 10.889], [4.485, 0.013, 5.362], [3.604, 5.954, 12.685], [4.47, 0.942, 7.877], [4.505, 2.305, 13.114], [0.477, 1.61, 8.02], [4.698, 9.013, 7.425], [1.615, 8.083, 7.212], [4.814, 7.671, 14.285], [10.007, 5.759, 9.572], [4.222, 6.594, 6.706], [0.169, 4.304, 11.673], [7.906, 3.351, 11.02], [10.227, 4.294, 7.362], [6.672, 10.283, 8.739], [3.386, 9.07, 11.043], [3.23, 2.894, 10.921], [5.058, 1.201, 6.36], [0.794, 4.994, 14.935], [3.952, 9.093, 5.961], [10.242, 0.114, 9.904], [4.401, 7.62, 5.425], [2.312, 8.982, 6.003], [0.42, 6.954, 7.139], [2.28, 7.156, 14.587], [8.428, 6.353, 7.638], [4.285, 3.545, 9.884], [5.656, 6.439, 7.448], [10.111, 9.654, 12.35], [4.059, 3.789, 8.3], [3.0, 2.352, 12.518], [2.028, 1.091, 12.452], [7.208, 3.26, 9.605], [4.502, 2.638, 5.909], [7.608, 0.792, 7.84], [0.862, 3.185, 7.837], [8.03, 2.126, 8.712], [8.791, 6.981, 10.498], [3.713, 9.962, 15.184], [0.805, 4.857, 10.376], [9.959, 5.845, 7.878], [2.048, 3.235, 6.737], [9.782, 8.184, 10.088], [10.395, 0.1, 8.274], [7.332, 6.945, 9.723], [1.39, 3.783, 9.264], [3.802, 5.15, 6.104], [4.322, 9.976, 10.022], [3.742, 9.386, 12.585], [8.996, 0.065, 7.411], [4.173, 5.287, 15.179], [3.492, 6.13, 11.093], [0.916, 9.347, 8.013], [8.944, 2.18, 15.442], [5.677, 2.687, 9.954], [3.95, 7.6, 10.657], [6.688, 1.162, 6.524], [1.986, 5.937, 10.552], [2.917, 7.122, 7.621], [10.282, 7.507, 15.248], [3.859, 10.396, 22.597], [1.497, 3.48, 22.038], [9.044, 9.48, 22.038], [6.885, 0.232, 26.638], [4.588, 4.866, 19.877], [10.312, 6.631, 19.209], [8.815, 6.008, 24.997], [9.298, 2.751, 21.687], [5.149, 6.985, 20.684], [10.079, 3.968, 24.256], [8.63, 3.831, 18.92], [9.679, 0.172, 18.423], [10.092, 7.713, 17.564], [8.571, 9.126, 17.562], [4.614, 1.614, 20.63], [6.779, 6.396, 21.665], [0.212, 2.386, 23.044], [5.412, 5.809, 25.507], [8.795, 6.82, 22.633], [5.696, 2.33, 23.771], [3.728, 5.147, 21.828], [3.725, 9.4, 25.465], [7.302, 10.345, 21.804], [10.466, 5.862, 23.692], [7.751, 7.587, 24.291], [0.752, 1.071, 19.324], [9.273, 1.343, 16.801], [6.577, 1.803, 21.891], [6.797, 4.81, 26.481], [0.496, 5.96, 21.646], [0.517, 7.509, 24.761], [5.645, 9.851, 25.447], [4.551, 8.822, 21.572], [6.489, 8.484, 22.578], [7.559, 2.675, 24.548], [6.361, 6.101, 23.7], [6.039, 2.253, 19.334], [3.517, 7.65, 22.993], [2.137, 2.472, 24.382], [0.88, 8.408, 22.052], [2.889, 0.543, 24.21], [6.21, 7.879, 25.617], [2.852, 8.444, 20.493], [9.779, 7.59, 20.863], [4.201, 2.521, 22.416], [6.53, 0.264, 23.83], [4.771, 4.095, 24.484], [5.753, 10.106, 20.545], [3.658, 6.54, 26.009], [2.987, 3.976, 23.334], [2.847, 5.881, 19.573], [1.496, 10.133, 20.678], [8.693, 9.266, 24.908], [10.037, 0.8, 24.352], [1.27, 6.505, 17.022], [9.049, 2.396, 26.587], [0.638, 9.538, 17.171], [1.985, 5.634, 23.975], [4.605, 1.286, 25.034], [7.633, 4.715, 17.497], [8.287, 1.306, 14.249], [8.327, 0.924, 25.468], [3.239, 0.39, 19.915], [10.384, 9.418, 23.64], [8.451, 4.051, 25.682], [8.455, 6.408, 17.084], [1.119, 0.584, 22.392], [7.848, 7.342, 20.272], [2.608, 7.667, 24.765], [1.603, 9.598, 24.513], [2.407, 6.656, 21.451], [7.748, 2.786, 20.415], [6.068, 9.844, 13.807], [3.254, 7.62, 17.902], [8.23, 8.999, 14.678], [8.619, 6.797, 12.024], [5.962, 4.588, 12.93], [10.428, 9.154, 19.68], [2.165, 3.418, 13.473], [6.521, 7.962, 18.322], [9.045, 5.046, 13.505], [4.619, 3.136, 15.789], [10.424, 2.592, 14.734], [0.838, 4.004, 19.556], [3.632, 3.156, 19.71], [6.419, 1.108, 12.148], [5.81, 5.098, 18.21], [2.642, 0.74, 17.422], [8.272, 0.768, 19.898], [1.339, 9.807, 14.322], [10.057, 1.918, 12.013], [6.471, 0.735, 17.557], [6.524, 4.525, 20.971]]}, "structure_after_r2SCAN": {"cell_angstrom": [10.5, 10.5, 32.0], "elements": "Si O O Si Si Si Si O O Si Si O Si O O O O O O Si O O Si O O O O Si O Si O Si O O O O O O Si O O O Si O Si O Si Si O Si O Si Si O O Si O O O O O O O Si O Si O O O O O O O O O O Hf O O O O O O Hf Hf O Hf Hf Hf Hf O Hf O O Hf Hf Hf O O O O O O Hf Hf O O O O O O O Hf O O Hf O O O O O Hf O Hf O O O O O O O Hf O Hf O Hf Hf O O O Hf O Hf Hf O Tl Ba O Tl O O Tl Tl Tl O Ba O Ba O Ba O Ba Ba Tl O", "tags": "111001111100101010001101100110101000101010111000011100101001101101110101111211211211111112111211211121221121112122111221211122121221121121112211111111111111111111111", "positions_angstrom": [[1.62, 3.262, 14.847], [4.708, 5.096, 10.295], [1.803, 8.987, 10.737], [3.596, 3.694, 6.753], [5.059, 10.08, 8.573], [1.318, 6.319, 15.138], [4.005, 6.379, 14.106], [2.31, 2.879, 16.23], [8.327, 3.159, 15.766], [4.824, 9.185, 13.898], [6.963, 6.134, 8.34], [6.933, 4.547, 8.631], [0.186, 9.289, 10.856], [4.485, 0.013, 5.362], [3.92, 5.838, 12.561], [4.47, 0.942, 7.877], [4.764, 1.875, 12.767], [0.477, 1.61, 8.02], [4.698, 9.013, 7.425], [1.615, 8.083, 7.212], [5.081, 7.578, 14.192], [10.061, 5.76, 9.572], [4.222, 6.594, 6.706], [0.301, 4.37, 11.719], [8.039, 3.377, 10.978], [10.227, 4.294, 7.362], [6.672, 10.283, 8.739], [3.415, 9.029, 11.002], [3.317, 2.971, 10.9], [5.058, 1.201, 6.36], [1.09, 4.797, 14.653], [3.952, 9.093, 5.961], [10.255, 0.091, 9.898], [4.401, 7.62, 5.425], [2.312, 8.982, 6.003], [0.42, 6.954, 7.139], [2.521, 7.048, 14.302], [8.428, 6.353, 7.638], [4.391, 3.555, 9.86], [5.656, 6.439, 7.448], [10.178, 9.594, 12.318], [4.059, 3.789, 8.3], [3.232, 2.099, 12.35], [2.206, 0.902, 12.116], [7.263, 3.283, 9.612], [4.502, 2.638, 5.909], [7.608, 0.792, 7.84], [0.862, 3.185, 7.837], [8.03, 2.126, 8.712], [8.812, 6.976, 10.508], [3.978, 9.877, 15.053], [0.893, 4.882, 10.386], [9.959, 5.845, 7.878], [2.048, 3.235, 6.737], [9.784, 8.176, 10.048], [10.395, 0.1, 8.274], [7.356, 6.932, 9.728], [1.39, 3.783, 9.264], [3.802, 5.15, 6.104], [4.329, 9.986, 10.007], [3.818, 9.215, 12.542], [8.996, 0.065, 7.411], [4.373, 5.201, 15.074], [3.663, 6.104, 11.003], [0.916, 9.347, 8.013], [9.232, 1.89, 15.257], [5.755, 2.666, 9.93], [4.024, 7.593, 10.541], [6.688, 1.162, 6.524], [2.124, 5.907, 10.526], [2.917, 7.122, 7.621], [10.527, 7.259, 14.962], [4.434, 9.928, 22.275], [2.047, 2.964, 21.748], [9.591, 8.961, 21.739], [7.444, -0.288, 26.337], [5.078, 4.359, 19.643], [10.774, 6.093, 18.93], [9.374, 5.489, 24.697], [9.83, 2.241, 21.421], [5.664, 6.471, 20.404], [10.638, 3.448, 23.956], [9.15, 3.346, 18.677], [10.136, -0.222, 18.12], [10.486, 7.34, 17.405], [8.974, 8.759, 17.319], [5.136, 1.087, 20.36], [7.306, 5.896, 21.374], [0.772, 1.87, 22.751], [5.972, 5.289, 25.207], [9.332, 6.286, 22.327], [6.249, 1.82, 23.482], [4.247, 4.655, 21.536], [4.284, 8.88, 25.165], [7.848, 9.841, 21.496], [11.02, 5.337, 23.406], [8.311, 7.067, 23.991], [1.192, 0.608, 19.104], [9.496, 0.956, 16.554], [7.109, 1.296, 21.607], [7.356, 4.29, 26.181], [1.041, 5.464, 21.359], [1.076, 6.99, 24.461], [6.204, 9.331, 25.147], [5.101, 8.309, 21.286], [7.026, 7.971, 22.26], [8.118, 2.155, 24.248], [6.915, 5.587, 23.393], [6.563, 1.748, 19.054], [4.052, 7.154, 22.686], [2.696, 1.952, 24.082], [1.418, 7.921, 21.699], [3.448, 0.024, 23.91], [6.77, 7.359, 25.317], [3.397, 7.965, 20.192], [10.296, 7.068, 20.584], [4.761, 2.045, 22.108], [7.09, -0.256, 23.53], [5.33, 3.576, 24.184], [6.273, 9.611, 20.24], [4.218, 6.02, 25.709], [3.54, 3.462, 23.052], [3.366, 5.39, 19.268], [1.989, 9.626, 20.361], [9.253, 8.746, 24.608], [10.597, 0.28, 24.052], [1.646, 6.314, 16.698], [9.609, 1.876, 26.286], [1.023, 9.328, 16.839], [2.545, 5.115, 23.675], [5.164, 0.766, 24.734], [8.124, 4.348, 17.365], [8.595, 1.129, 13.988], [8.886, 0.404, 25.168], [3.721, -0.086, 19.623], [10.941, 8.906, 23.352], [9.01, 3.531, 25.382], [8.919, 6.027, 16.881], [1.676, 0.068, 22.083], [8.362, 6.848, 19.964], [3.168, 7.147, 24.465], [2.163, 9.079, 24.213], [2.935, 6.172, 21.145], [8.281, 2.276, 20.16], [6.282, 9.702, 13.544], [3.739, 7.215, 17.623], [8.442, 8.746, 14.465], [8.675, 6.824, 12.041], [5.99, 4.077, 13.102], [10.903, 8.616, 19.283], [2.523, 3.033, 13.513], [6.962, 7.563, 18.096], [9.128, 5.026, 13.557], [4.883, 3.207, 16.127], [10.732, 2.363, 14.658], [1.344, 3.523, 19.279], [4.154, 2.637, 19.377], [6.793, 0.84, 11.87], [6.235, 4.662, 17.914], [3.074, 0.532, 17.242], [8.773, 0.277, 19.671], [1.535, 9.662, 14.241], [10.304, 1.934, 11.956], [6.837, 0.293, 17.247], [7.048, 4.031, 20.658]]}, "run_times": ["melt and quench of 2 cells with the learned potential PET-MAD, 64 runs (165 atoms): 3,746 to 5,618 s each on 4 vCPUs (AMD EPYC).", "r²SCAN relaxation, 124 runs (165 atoms): 135 to 843 s each on 16 vCPUs (AMD EPYC, Intel Xeon).", "HSE06 single point, 4 runs (165 atoms): 507 to 550 s each on 16 vCPUs (AMD EPYC)."]}